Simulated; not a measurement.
{"formula": "CuPtSbS3", "space_group": "P2_12_12_1", "property": "spin–orbit splittings at the band edges", "method": {"name": "r²SCAN with spin–orbit coupling", "program": "dft", "known_error": "In our tests on 11 semiconductors with no atom heavier than tellurium, r²SCAN's split-off energies were typically 5% under the measured ones (in Carrier and Wei, arXiv:cond-mat/0403409), while its gaps are usually too narrow, and its spin splittings have had only one test against measurement (Sakano et al., arXiv:1205.3005)."}, "notes": ["The bands, and so the gap, were made self-consistent with spin–orbit coupling, with no atom moved.", "Coordinates of k are in the reciprocal axes of the conventional cell.", "The remaining notes are on the crystal's structure and ground state.", "r²SCAN puts Cu's and Ag's filled d levels too high, so such a compound's gap is typically 0.6 to 1.1 eV too narrow, and can close."], "structure": {"cell": {"a": 4.917, "b": 7.646, "c": 12.597}, "sites": [["Cu", "4a", 0.024, 0.1185, 0.4392], ["Pt", "4a", 0.0076, 0.6321, 0.7491], ["Sb", "4a", 0.0691, 0.124, 0.1316], ["S", "4a", 0.2337, 0.1302, 0.9131], ["S", "4a", 0.2374, 0.6304, 0.9131], ["S", "4a", 0.2445, 0.3797, 0.7054]], "relaxed_in": "r²SCAN", "starting_structure": "a calculated one from the Open Quantum Materials Database"}, "values": {"r²SCAN_gap_without_the_coupling_eV": 0.75, "r²SCAN_gap_with_the_coupling_eV": 0.69, "valence_top_at": "near k = (0, 0, 0.29)", "conduction_bottom_at": "near k = (0.27, 0, 0)", "valence_spin_splitting_meV": 22, "conduction_spin_splitting_meV": 56}, "ground_state": {"method": "r²SCAN", "program": "dft", "energy_above_hull_meV_per_atom": 0, "magnetic_order": "none"}, "notes_on_the_results": {"notes": ["Without the coupling, neither edge is a threefold level that lies clear of the other bands, so no split-off energy is given.", "Spins at the valence edge: the band's two branches lie 22 meV apart. The edge lies 0.104 Å⁻¹ from the zone-boundary point k = (0, 0, 0.5), where time reversal makes them meet, and 47 meV higher than the band there. That is more than the splitting, so the edge has been moved by something else, and no linear coefficient describes it.", "Spins at the conduction edge: the band's two branches lie 56 meV apart, with their spins along [1 0 0]. The edge is a valley away from the k-points at which time reversal makes them meet, so it has no linear coefficient."]}, "run_times": {"this_property": ["r²SCAN+SOC single point with band energies (24 atoms, 36 k-points, with a search for the band edges over many further k-points): 2.7 min on 16 vCPUs (AMD EPYC)."]}}